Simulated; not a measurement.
{"formula": "Tl2HoYSe4", "space_group": "P2/m", "property": "effective masses", "method": {"name": "r²SCAN+rVV10 without spin–orbit coupling or phonons, as the bare bands' conductivity masses, averaged over each edge's carriers at 300 K", "program": "Our DFT code and BoltzTraP2 26.3.1", "known_error": "We have no test with 4f electrons in the core, and in our tests against HSE06 with spin–orbit coupling, r²SCAN's mean masses were 8% off for the electrons of 12 semiconductors and 13% off for the holes of nine, which were mostly too light."}, "notes": ["A carrier's mass is the harmonic mean over directions.", "The distance to the next band is the least at one k-point, among the states within 0.1 eV of the edge.", "Spin–orbit coupling on its heavy atoms can change the masses markedly.", "Real 4f levels, which are left out, can lie within the gap, and then take the place of a band edge.", "Coordinates of k are in the reciprocal axes of the conventional cell.", "The remaining notes are on the crystal's structure and ground state.", "Ho is calculated as trivalent, with its 4f electrons held in the core, so their moment and levels are left out. Its PAW file is pslibrary's, regenerated with an added f projector that was set by agreement with VASP.", "The gap in r²SCAN+rVV10 is typically 20 to 30% too narrow, by our tests.", "With spin–orbit coupling a gap in r²SCAN+rVV10 is usually too narrow, so it needn't be nearer the real one than the gap without.", "The ground state's values with spin–orbit coupling are our DFT code's without it, plus the changes that VASP finds in r²SCAN, since our DFT code can't add it with our PAW files that hold 4f electrons in the core."], "caution": "The crystal's structure or ground state is in some doubt; see the notes after the results.", "values": {"electron_mass_mₑ": 0.9, "electron_masses_by_direction_mₑ": {"along b": 0.69, "at 4° from a": 0.72, "at 4° from the normal to the ab plane": 2.1}, "electron_density_of_states_mass_mₑ": 2.9, "effective_density_of_conduction_states_at_300_K_per_cm3": 1.2e+20, "conduction_bottom_at": "near k = (0.45, 0.44, −0.51)", "distance_to_the_next_conduction_band_eV": 0.0, "hole_mass_mₑ": 0.28, "hole_masses_by_direction_mₑ": {"normal to the ab plane": 0.16, "along a": 0.45, "along b": 0.45}, "hole_density_of_states_mass_mₑ": 0.31, "effective_density_of_valence_states_at_300_K_per_cm3": 4.3e+18, "valence_top_at": "zone-boundary point k = (0, 0, 0.5)", "distance_to_the_next_valence_band_eV": 1.0}, "structure": {"cell": {"a": 7.145, "b": 4.124, "c": 8.055, "beta": 107.19}, "sites": [["Tl", "1a", 0, 0, 0], ["Tl", "1e", 0.5, 0.5, 0], ["Ho", "1f", 0, 0.5, 0.5], ["Y", "1g", 0.5, 0, 0.5], ["Se", "2m", 0.2334, 0, 0.7051], ["Se", "2n", 0.263, 0.5, 0.2941]], "relaxed_in": "r²SCAN+rVV10", "starting_structure": "a calculated one from the Alexandria database"}, "ground_state": {"method": "r²SCAN+rVV10", "program": "our DFT code", "energy_above_hull_meV_per_atom": 0, "magnetic_order_without_4f_moments": "none"}, "notes_on_the_results": {"notes": ["The remaining notes are on the crystal's structure and ground state.", "The ground state's band edges weren't searched for again with spin–orbit coupling, so its gap with that may be too wide."]}, "run_times": {"this_property": ["Our DFT code, r²SCAN+rVV10 single point with band energies, 5 runs (8 atoms, 48 k-points): from 7 s (bands at 72 k-points) to 22 s (bands at 285 k-points) on 16 vCPUs, summing to 66 s.", "Our DFT code, r²SCAN+rVV10 single point with band energies, 2 runs (8 atoms, 48 k-points): 12 s (bands at 1 k-point) and 18 s (bands at 52 k-points) on 4 vCPUs (Intel Xeon).", "BoltzTraP2, band interpolation and Boltzmann transport (8 atoms, 5 bands, 622 irreducible k-points): 29 s on 4 vCPUs (AMD EPYC).", "Together these used 22 vCPU-minutes."]}}